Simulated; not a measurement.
{"formula": "FeRu3Si2", "space_group": "P4/mmm", "property": "magnetocrystalline anisotropy and orbital moments", "method": {"name": "r²SCAN with spin–orbit coupling, in the projected form, by second variation, summed by tetrahedra", "program": "dft", "known_error": "On 20 ferromagnetic metals in our tests, given their measured structures and orders, it had the measured easy direction for 16 and the anisotropy constant within a factor of two for 10, but another order can reverse its sign. r²SCAN has no unique form for spins that can tilt. On 60 random magnets with small cells, in the DFT code but with smearing, older PAW data and coarser k-meshes, the spin–orbit part in its multicollinear form, which we trust less, differed from the projected form's by a median of 21%, and had the other sign for 6. In the projected form, second variation came within 10% of self-consistent runs for 56 of the 58 of those that had both."}, "notes": ["The anisotropy is for 0 K, and includes the dipolar energy. We haven't tested the orbital moments against measurements.", "An element's sites are numbered as they come in the structure.", "The remaining notes are on the crystal's structure and ground state.", "r²SCAN puts the magnetic metals Cr, Fe and Co too low in energy beside many of their compounds, so one that has been made can seem unstable, most of all where that element is among its competing phases.", "r²SCAN can give a metal moments that are too large, or that the real one lacks, and can choose the wrong order."], "structure": {"cell": {"a": 2.929, "c": 8.822}, "sites": [["Fe", "1a", 0, 0, 0], ["Ru", "1d", 0.5, 0.5, 0.5], ["Ru", "2h", 0.5, 0.5, 0.1773], ["Si", "2g", 0, 0, 0.3315]], "relaxed_in": "r²SCAN", "starting_structure": "a calculated one from the Alexandria database"}, "values": {"anisotropy_constant_MJ_per_m3": 0.69, "anisotropy_energy_meV_per_magnetic_atom": 0.33, "easy_axis": "c", "direction_is_clear_of_the_k_point_error": true, "orbital_moments_μB": {"spins along c": {"Fe": 0.057, "Ru2": 0.014}, "spins along a": {"Fe": 0.056, "Ru2": 0.014}}}, "ground_state": {"method": "r²SCAN", "program": "dft", "energy_above_hull_meV_per_atom": 57, "magnetic_order": "antiferromagnetic"}, "notes_on_the_results": {"notes": ["In the calculated order, spins are parallel out to 8.79 Å, and opposed in all of the Fe–Fe pairs at 8.82 Å and in none at 9.26 Å. The real crystal's pattern can be another.", "Spin–orbit coupling is added to the collinear state by second variation. In r²SCAN the spin moments within atomic spheres are Fe ±3.34, Ru2 ±0.48 μB. The magnetic atoms are taken to be those of Fe.", "The easy axis is c. Spins at right angles to it, along a, cost 0.326 meV per magnetic atom more, so K = 0.69 MJ/m³, to within about 0.06 from the k-points and how they are summed.", "In meV per magnetic atom, the energy along a less that along c is made of +0.53 from spin–orbit coupling in second variation with smearing, −0.01 from removing the smearing and −0.19 from the dipolar fields between the atoms (without a sample's shape). Half the change in each element's spin–orbit energy is Fe +0.18, Ru +0.36, Si +0.00. That splits what two elements cause together equally between them, and would add up to the first part if second order were exact.", "Orbital moments are means over a site's atoms, projected on orthogonalised (Löwdin) atomic orbitals, in second variation, and positive where parallel to the atom's spin.", "The dipolar part is summed over the spin density of the run without spin–orbit coupling. It leaves out each atom's field on itself, taking an atom to be all the points that lie nearest to it.", "In its projected form, r²SCAN sees the spin density only along the direction that is being tested, so a tilt of the spins away from that direction has no exchange field.", "The finest k-mesh has 13,689 points. The directions' energies are summed on it by tetrahedra, which have no smearing but converge more slowly with the k-mesh. The density, the spin and orbital moments and the elements' shares have a Gaussian smearing of 0.1 eV. The PAW data and the cutoff, of 561 eV, are the defaults of the DFT code."]}, "run_times": {"this_property": ["r²SCAN single point (12 atoms, 507 k-points, spin-polarised): 73 s on 4 vCPUs (Intel Xeon).", "NumPy and SciPy, dipolar sum over the spin density: 13 s on 4 vCPUs (Intel Xeon).", "r²SCAN single point with force-theorem magnetic anisotropy, continued from the converged state, 2 runs (12 atoms, 507 k-points, spin-polarised): 14 min (4,056-point k-mesh for the non-self-consistent bands) and 29 min (13,689-point k-mesh for the non-self-consistent bands) on 4 vCPUs (Intel Xeon).", "Together these used 3.0 vCPU-hours."]}}